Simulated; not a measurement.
{"step": "As–H + H on an anion → bare As + H₂, in a cell of charge +1", "site": "a dangling bond on As, backed by two Ga and one As", "place": "1.2 Å into the GaAs from interface 1, the upper As-terminated (001) face of GaAs under Al₂O₃", "stack": "Al₂O₃ on As-terminated GaAs(001)", "series": ["H that takes the H off one passivated site (at H105, a dangling bond on As, backed by two Ga and one As) in a stack of Al₂O₃ on As-terminated GaAs(001), by that H", "the step X–H + H on an anion → bare X + H₂, in a cell of charge +1 (X is the site's own atom), at the dangling bonds in a stack of Al₂O₃ on As-terminated GaAs(001)"], "model": "The clean cell has 242 atoms and is 11.3 × 11.3 Å in the plane. It repeats 19 Å of GaAs and 12 Å of amorphous Al₂O₃, with no vacuum. The cell is a periodic stack of 19 Å of GaAs(001), at its own r²SCAN lattice in the plane, and 12 Å of amorphous Al₂O₃, of about 3.1 g/cm³. The channel's two faces have 12 As–Al and 4 As–H bonds, and 4 As–As between their own atoms. The film has just enough oxygen to close every shell. The learned potentials NEP89 and PET-MAD melted the film and cooled it over about 110 ps, with restraints that kept the faces' chosen bonds, the layers and a small dipole, and kept it from crystallising. It was chosen from several such quenches for a clean gap and a weak field in the channel, in r²SCAN. r²SCAN made and undid 24 defects in it, to let it settle, and relaxed its atoms and its period. A real interface has many local structures, and this is only one model. Its faces' As was allowed to bond to the film's metal but not to O, which sets a large dipole. Eight As atoms there are threefold. In HSE06 the film's bands, and probably its defects' levels with them, lie 1.0 eV lower against the channel than on a cation-terminated (001) face, and the barrier for electrons is 0.4 eV in place of 1.4. Measured barriers are nearer the latter.", "method": "Plane-wave PAW DFT in our DFT code, with waves that fade out about a cutoff of 510 eV and end at 561, the one k-point (¼, ¼, ¼) and 0.01 eV of Gaussian smearing. A model of springs sketched routes for this step, with its possible partners and the sides from which they meet. A learned potential followed those, and proposed 4 routes. The meta-GGA r²SCAN took a single point at each one's top, and relaxed the ends of each, with all atoms free in a fixed lattice. It ran a climbing-image nudged elastic band of five inner images on 1 of them. The values in the screened hybrid HSE06 and the double range-separated hybrid HISS are single points on r²SCAN's structures. A charge's periodic images are removed by this study's own solution of Komsa and Pasquarello's model for layered dielectrics. A band edge is the bulk's in the same functional, lined up by the potential in its layer. Every functional's start, top and end were solved with a search for lower electronic states. This is one step at one site of one model, and another mechanism can be lower. The energies have no vibrations, tunnelling or temperature.", "known_errors": "Against 10 measured activation energies of H₂'s reaction with dangling bonds and of the H's loss, with zero-point terms, HSE06 was 0.35 eV off on average (16% of their size). That missed our marks, but beat predicting no change between like cases. The others' mean misses were: HISS 0.36 eV (17%), r²SCAN 0.39 eV (18%). At the Si and Ge of a channel, its barriers counted from H₂ in the gas were on average 0.33 eV too low (21%), and its energies to free an H atom 0.48 eV too high (18%). Some of the measured barriers count from H₂ dissolved in the oxide, which could move that first error by 0.1 eV (6%) either way. Those are all in Si, SiGe, SiC or SiO₂, and no other material's, passivant's or step's energy was checked. This stack's HSE06 barrier for holes from GaAs into amorphous Al₂O₃, as a mean over its interfaces, is 1.01 eV (36%) over the median of 3 laboratories' measurements, which span 0.7 eV. This stack's HSE06 barrier for electrons from the valence edge of GaAs into amorphous Al₂O₃, as a mean over its interfaces, is 1.87 eV (54%) under the median of 2 laboratories' measurements. In 162 cases drawn at random, a wider search from another seed found a top over 0.1 eV lower in r²SCAN for 11, by up to 1.05 eV (65% of its barrier). In 124 cases, VASP's r²SCAN barrier on the same structures differed by 0.01 eV on average (0.9%).", "notes": ["In r²SCAN the end's H₂ is stretched, so it is bound to the site and not free.", "In r²SCAN the program warned that an end may lie above its minimum, which would make the barrier from it too low.", "In r²SCAN the path from the end has to climb at least 1.03 eV out of a well past the top, which is more than its barrier. So no rate is given that way.", "In r²SCAN the path passes a well of at least 1.03 eV, so it is more than one step, and only one of its tops was climbed.", "In r²SCAN the path dips at least 1.03 eV under its start on that side of the top, so the barrier from that dip is higher.", "The hybrids' values are single points on r²SCAN's path.", "In HSE06, HISS and r²SCAN the top has a hole in the stack's own bands, or on atoms further from the site. Its energy then may depend on this thin cell, so no barrier or reaction energy uses it.", "In HSE06, HISS and r²SCAN the end has a hole in the stack's own bands, or on atoms further from the site. Its energy then may depend on this thin cell, so no barrier or reaction energy uses it."], "conventions": "The reaction energy is the end's less the start's. Each is this route's own local minimum, with the reactants or the products side by side, and their lowest form can lie well under it. Atoms keep their numbers in the clean stack, but for added ones and the site's own H, which follow those, and z runs across the layers. Each near atom is given in one periodic image, so a bond may cross the cell's edge. An IAO charge is an atom's charge in our DFT code's intrinsic atomic orbitals. This thin cell's gap is wider than the bulk's, so it can hold a carrier on atoms that it would leave in a thick layer.", "bonds_in_r²SCAN": {"broken": ["As99–H243", "O133–H244"], "formed": ["H243–H244"]}, "paths": {"r²SCAN": {"note": "These energies are of the electronic state that the band followed. With the atoms unmoved, the search for lower states lowered the top by 0.11 eV. Only the start, top and end were searched.", "distance_along_it_angstrom": [0.0, 1.26, 2.54, 3.57, 5.09, 6.27, 7.4], "uncorrected_energy_eV": [0.0, -0.15, -0.88, -1.03, 0.34, 0.41, 0.36], "lengths_angstrom": {"As99–H243": [1.53, 1.52, 1.52, 1.52, 1.71, 2.48, 3.04], "O133–H244": [0.98, 0.99, 2.19, 2.79, 2.75, 2.28, 2.93], "H243–H244": [2.42, 2.53, 2.73, 2.36, 1.07, 0.75, 0.78]}}}, "hydrogen's_vibrations_in_r²SCAN": {"moving_atoms_with_all_others_held": ["H243", "H244"], "harmonic_modes_per_cm": {"start": [519, 605, 680, 998, 2068, 3462], "top": ["284i", 167, 363, 406, 622, 4192], "end": [172, 302, 506, 565, 706, 3480]}, "zero_point_energy_to_add_eV": {"barrier": {"H": -0.16, "D": -0.113}, "reverse_barrier": {"H": 0.001, "D": 0.001}, "reaction_energy": {"H": -0.161, "D": -0.114}}}, "electrons_in_HSE06": {"gap of GaAs, eV": 1.25, "start": {"iao_charges": {"H243": -0.06, "H244": 0.42, "As99": 0.14, "O133": -0.75}}, "top": {"iao_charges": {"H243": -0.01, "H244": 0.03, "As99": -0.08, "O133": -0.9}, "hirshfeld_spins": {"As104": 0.59, "As6": -0.17}}, "end": {"iao_charges": {"H243": 0.0, "H244": 0.01, "As99": -0.09, "O133": -0.91}, "hirshfeld_spins": {"As104": 0.52}}}, "ends_in_r²SCAN": {"start": [{"atom": "H243", "bonds_angstrom": {"As99": 1.526}}, {"atom": "H244", "bonds_angstrom": {"O133": 0.976}}, {"atom": "As99", "bonds_angstrom": {"H243": 1.526, "As98": 2.515, "Ga91": 2.534, "Ga92": 2.559}, "bond_angles_degrees": [98.7, 101.9, 111.5, 113.0, 114.5, 115.4]}, {"atom": "O133", "bonds_angstrom": {"H244": 0.976, "Al206": 1.952, "Al140": 1.953, "Al230": 2.141}, "bond_angles_degrees": [93.4, 97.6, 98.9, 113.5, 123.5, 128.2]}], "end": [{"atom": "H243", "bonds_angstrom": {"H244": 0.784}}, {"atom": "H244", "bonds_angstrom": {"H243": 0.784}}, {"atom": "As99", "bonds_angstrom": {"As98": 2.521, "Ga91": 2.551, "Ga92": 2.601}, "bond_angles_degrees": [100.8, 105.7, 106.4]}, {"atom": "O133", "bonds_angstrom": {"Al140": 1.812, "Al230": 1.851, "Al206": 1.861}, "bond_angles_degrees": [98.5, 102.9, 134.7]}]}, "near_atoms_in_r²SCAN_angstrom": {"start": {"H244": [-0.2, -0.16, 1.38], "H243": [1.67, -1.53, 0.69], "O133": [-0.15, 0.52, 2.07], "As104": [-1.47, 2.3, -0.65], "O168": [-1.35, -1.6, 1.96], "As99": [2.16, -1.72, -0.74], "Al140": [-1.1, 2.16, 1.62], "Ga96": [-2.59, 0.42, -1.67], "Ga91": [0.13, -2.74, -1.86], "Al206": [1.53, 1.34, 2.64], "Ga92": [3.07, 0.4, -1.84], "As88": [-1.19, -1.06, -3.1], "Al230": [-1.65, -0.41, 3.28], "O238": [2.48, -0.28, 2.48], "Al213": [-2.4, -2.55, 0.84], "Al210": [1.82, -1.88, 3.05], "Ga89": [0.37, 3.21, -1.87], "O193": [0.31, 2.81, 2.64], "O212": [0.6, -3.14, 2.86], "O186": [-2.71, 2.37, 2.35], "O218": [-3.41, -0.02, 3.07], "O149": [-1.48, 1.12, 4.3], "O161": [1.29, 1.24, 4.39], "Al195": [-0.15, 2.35, 4.63], "O139": [3.09, -3.1, 3.06], "As98": [3.94, -3.44, -0.31]}, "top, those over 0.1 Å from the start": {"H244": [0.0, 0.0, 0.0], "H243": [0.33, -0.25, -0.63], "O133": [-0.2, 0.6, 2.19], "As104": [-1.36, 2.15, -0.65], "As99": [2.19, -1.84, -0.2], "Ga91": [0.28, -2.72, -1.64], "Ga92": [2.97, 0.18, -1.62], "Al230": [-1.49, -0.34, 3.14], "O238": [2.51, -0.17, 2.44], "Al210": [1.8, -1.84, 2.72], "O193": [0.31, 2.92, 2.63], "As98": [4.01, -3.56, -0.3]}, "end, those over 0.1 Å from the start": {"H244": [0.65, -0.16, -0.5], "H243": [0.15, 0.44, -0.48], "O133": [-0.2, 0.59, 2.2], "As104": [-1.26, 2.04, -0.67], "As99": [2.17, -1.81, -0.19], "Al140": [-1.06, 2.1, 1.71], "Ga96": [-2.67, 0.35, -1.71], "Ga91": [0.26, -2.7, -1.64], "Ga92": [2.97, 0.2, -1.64], "Al230": [-1.49, -0.34, 3.14], "O238": [2.51, -0.18, 2.45], "Al210": [1.79, -1.84, 2.74], "O193": [0.31, 2.91, 2.62], "As98": [3.99, -3.55, -0.31]}}, "run_times": ["r²SCAN relaxation in our DFT code (242 atoms): 146 s on 16 vCPUs (AMD EPYC).", "r²SCAN single point with a search for lower states in our DFT code, 5 runs (241 to 243 atoms): 100 to 813 s each on 32 vCPUs (AMD EPYC, AMD EPYC 9755, Intel Xeon).", "sketches of the reaction's routes from a model of springs: 5 s on 2 vCPUs (AMD EPYC).", "searches for saddles and their ends with a learned potential, and not DFT (243 atoms): 64 s on one shared H100.", "r²SCAN single point in our DFT code, 4 runs (243 atoms): 62 to 145 s each on 16 vCPUs (AMD EPYC, Intel Xeon Platinum 8488C).", "r²SCAN relaxation of a reaction's end in our DFT code, 11 runs (241 to 243 atoms): 190 to 976 s each on 16 vCPUs (Intel Xeon, Intel Xeon 6975P-C, Intel Xeon Platinum 8375C).", "r²SCAN elastic band in our DFT code (243 atoms): 2,639 s on 32 vCPUs (Intel Xeon).", "HSE06 single point with a search for lower states in our DFT code (243 atoms): 2,118 s on 32 vCPUs (AMD EPYC).", "HSE06 single point with a search for lower states in our DFT code, 4 runs (241 to 243 atoms): 46 to 64 s each on one H100.", "HISS single point with a search for lower states in our DFT code, 5 runs (241 to 243 atoms): 61 to 161 s each on one H100.", "r²SCAN displacements of hydrogen in our DFT code, 3 runs (243 atoms): 447 to 981 s each on 16 vCPUs (AMD EPYC 9R45, Intel Xeon)."]}